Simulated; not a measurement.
{"formula": "Cu3Au", "space_group": "Pm-3m", "property": "relaxed structure and ground state", "method": {"name": "vdW-DF3-opt2", "program": "VASP 6.6.1", "in_general": "The crystal is relaxed with density functional theory in VASP, a plane-wave PAW code, using vdW-DF3-opt2, a nonlocal van der Waals functional, with spin. DFT starts from a learned potential's guess (PET-MAD or PET-OMat) where that lies near the starting structure, and from the starting structure too where the guess goes far. A few collinear magnetic orders are tried wherever a moment survives, and the relaxation keeps the starting symmetry unless such an order lowers it. All this is at 0 K, for perfectly ordered crystals, without zero-point energy, spin–orbit coupling or a Hubbard U. VASP gives the energies, forces and stresses, and our own optimiser moves the atoms and the cell, with the stress corrected for the finite cutoff.", "caveats": ["It also exists as a random alloy. This is the ordered form, which has the same cubic axes."]}, "values": {"volume_Å3_per_atom": 13.21, "density_g_per_cm3": 12.18, "formation_energy_eV_per_atom": -0.044, "band_gap_eV": 0.0, "magnetic_order": "none"}, "structure": {"cell": {"a": 3.753}, "sites": [["Cu", "3c", 0, 0.5, 0.5], ["Au", "1a", 0, 0, 0]], "relaxed_in": "vdW-DF3-opt2", "starting_structure": "a measured one from the Crystallography Open Database", "before_relaxation": {"space_group": "Pm-3m", "cell": {"a": 3.74}, "sites": [["Cu", "3c", 0, 0.5, 0.5], ["Au", "1a", 0, 0, 0]]}}, "measured": ["Measured at an unlisted temperature: a = 3.740 Å (Crystal Structures, page 89, 1973; COD 9013496). The relaxed volume is 1.1% larger."], "notes_on_the_results": {"notes": ["Relaxed Cu₃Au: space group Pm-3m, 4 atoms in the primitive cell, 13.21 Å³ per atom, 12.18 g/cm³", "Neighbours: Cu has 8 Cu at 2.65 Å and 4 Au at 2.65 Å [cuboctahedron]. Au has 12 Cu at 2.65 Å [cuboctahedron]. The shortest Au–Au distance is 3.75 Å.", "Formation energy: −0.044 eV per atom, from fcc Cu (space group Fm-3m) and fcc Au (space group Fm-3m).", "Magnetism: no moments. No lower state came from starting with parallel spins.", "Band gap (vdW-DF3-opt2): none, so it is a metal. The density of states at the Fermi level, averaged over about 0.1 eV, is 0.27 per eV per atom."]}, "run_times": {"this_calculation": ["VASP, vdW-DF3-opt2 single point, 3 runs (4 atoms, light settings): from 19 s (5×5×5 k-mesh, spin-polarised) to 28 s (500 k-points, spin-polarised) on 16 vCPUs (AMD EPYC), summing to 66 s.", "The learned potential PET-OMat, finite-difference Hessian to precondition DFT's relaxation, 2 runs (4 atoms): 9 to 11 s each on 4 vCPUs (AMD EPYC).", "VASP, vdW-DF3-opt2 relaxation, 2 runs (4 atoms, 3 steps): 48 s (500 k-points) and 1.7 min (2,048 k-points) on 16 vCPUs.", "VASP, vdW-DF3-opt2 single point with band energies (4 atoms, 864 k-points, bands at 85 k-points): 33 s on 16 vCPUs (AMD EPYC).", "Together these used 67 vCPU-minutes."]}}